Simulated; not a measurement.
{"formula": "FePd6Sb", "space_group": "P4/mmm", "property": "relaxed structure and formation energy", "method": {"name": "r²SCAN", "program": "dft", "known_error": "On magnetic metals in our tests, it missed measured formation enthalpies by 0.08 eV per atom and volumes by 2% on average. Its competing phases and elements may have used any of our builds. Put on one zero, their energies agreed within 0.13 meV per atom in nine of ten, but about one magnetic run in fifty ended in another state."}, "notes": ["A learned potential took the relaxation's first steps, and DFT finished it. No distortion of lower symmetry was looked for, except any that an order of spins or orbitals brings, so the crystal may be unstable against one.", "The values with spin–orbit coupling rest on a further run, with no atom moved and the spins started along c. All the others leave it out.", "The hull is built from a list of measured and predicted phases of these elements, in the same method. Most of those were relaxed by a learned potential and then loosely by DFT, which in a few left the potential's cell as it was.", "In our tests the cohesive energies of 22 transition metals missed by 0.4 eV per atom on average, and a compound carries its elements' errors in proportion.", "The states at the Fermi level are averaged over about 0.1 eV.", "A label such as Pd1 counts that element's sites, in the structure's order.", "Our list of phases has no other structure of this formula, so none was compared.", "r²SCAN puts the magnetic metals Cr, Fe and Co too low in energy beside many of their compounds, so one that has been made can seem unstable, most of all where that element is among its competing phases. In our tests, the formation energies of CoSb, Co₂P, Zr₂Co, HfCo₂, FeGe, FeSi and Cr₃Si lay about 0.1 to 0.2 eV per atom above measured ones, but those of Pt's alloys with Cr or Fe (CrPt₃, FePt, FePt₃ and Fe₃Pt) lay about as far below.", "r²SCAN can give a metal moments that are too large, or that the real one lacks, and can choose the wrong order."], "values": {"formation_energy_eV_per_atom": -0.264, "energy_above_hull_meV_per_atom": 29, "cohesive_energy_eV_per_atom": 4.24, "band_gap_eV": 0.0, "states_at_fermi_level_per_eV_per_atom": 0.38, "unenhanced_sommerfeld_coefficient_mJ_per_K2_per_mol_of_atoms": 0.9, "density_g_per_cm3": 11.07, "volume_Å3_per_atom": 15.31, "magnetic_order": "antiferromagnetic", "kind_of_order_is_decided_in_this_method": true, "net_moment_μB_per_formula_unit": 0.0, "formation_energy_with_spin_orbit_eV_per_atom": -0.26, "band_gap_with_spin_orbit_eV": 0.0, "states_at_fermi_level_with_spin_orbit_per_eV_per_atom": 0.38, "dimensions_of_bonding": 3, "is_polar": false, "nearest_neighbours_Å": {"Fe–Pd": 2.72, "Pd–Pd": 2.72, "Pd–Sb": 2.8}, "neighbours": {"Fe": "12 Pd (8 at 2.72 and 4 at 2.80 Å) [cuboctahedron]", "Pd1": "8 Pd at 2.72 Å and 4 Fe at 2.80 Å [cuboctahedron]", "Pd2": "4 Sb at 2.80 Å and 8 Pd at 2.84 Å [cuboctahedron]", "Pd3": "2 Fe at 2.72 Å, 8 Pd (2 at 2.72, 4 at 2.80 and 2 at 2.84 Å) and 2 Sb at 2.84 Å [cuboctahedron]", "Sb": "12 Pd (4 at 2.80 and 8 at 2.84 Å) [cuboctahedron]"}, "shortest_distances_of_other_pairs_Å": {"Fe–Sb": 3.91, "Fe–Fe": 3.96, "Sb–Sb": 3.96}, "lowest_mixture_of_other_formulas": [{"formula": "Pd20Sb7", "space_group": "R-3", "share_of_atoms": 0.482, "formation_energy_eV_per_atom": -0.439, "structure_is_from": "the Materials Project"}, {"formula": "Fe2Pd7", "space_group": "Fmmm", "share_of_atoms": 0.429, "formation_energy_eV_per_atom": -0.157, "structure_is_by_analogy": true}, {"formula": "FePd2", "space_group": "I4/mmm", "share_of_atoms": 0.089, "formation_energy_eV_per_atom": -0.161, "structure_is_from": "Alexandria"}], "energy_above_that_mixture_meV_per_atom": 29}, "structure": {"cell": {"a": 3.955, "c": 7.827}, "sites": [["Fe", "1a", 0, 0, 0], ["Pd", "1c", 0.5, 0.5, 0], ["Pd", "1d", 0.5, 0.5, 0.5], ["Pd", "4i", 0, 0.5, 0.2392], ["Sb", "1b", 0, 0, 0.5]], "relaxed_in": "r²SCAN", "before_relaxation": {"source": "a calculated one from the Alexandria database", "space_group": "P4/mmm", "cell": {"a": 3.98, "c": 7.925}, "sites": [["Fe", "1a", 0, 0, 0], ["Pd", "1c", 0.5, 0.5, 0], ["Pd", "1d", 0.5, 0.5, 0.5], ["Pd", "4i", 0, 0.5, 0.2394], ["Sb", "1b", 0, 0, 0.5]]}}, "notes_on_the_results": {"notes": ["The formation energy is relative to ferromagnetic bcc Fe, fcc Pd (ferromagnetic in r²SCAN, unlike the real metal; the moments lower that metal by about 10 meV per Pd atom) and rhombohedral Sb."]}, "run_times": {"relaxation_and_ground_state": ["The learned potential PET-OMat, first guess at the structure, which DFT may not use (8 atoms): 10 s on 4 vCPUs (AMD EPYC).", "r²SCAN single point, 10 runs: from 9 s (8 atoms, 384 k-points, light settings) to 35 s (8 atoms, 784 k-points, spin-polarised) on 4 vCPUs (AMD EPYC), summing to 3.1 min.", "r²SCAN single point, 4 runs (16 atoms, spin-polarised): from 11 s (200 k-points, light settings) to 21 s (392 k-points) on 16 vCPUs (AMD EPYC), summing to 63 s.", "r²SCAN relaxation, 2 runs (spin-polarised, 4 steps): 10 s (8 atoms, 294 k-points) and 34 s (16 atoms, 392 k-points) on 16 vCPUs (AMD EPYC).", "r²SCAN single point with band energies (16 atoms, 392 k-points, bands at 111 k-points, spin-polarised): 41 s on 16 vCPUs (AMD EPYC).", "r²SCAN single point with density of states (16 atoms, 98 k-points, 784-point k-mesh for the density of states, spin-polarised): 23 s on 16 vCPUs (AMD EPYC).", "r²SCAN+SOC single point with density of states (16 atoms, 98 k-points, 784-point k-mesh for the density of states): 87 s on 16 vCPUs (AMD EPYC).", "Together these used 82 vCPU-minutes."]}}